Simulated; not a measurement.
{"formula": "Zn2SnSiN4", "space_group": "Pmn2_1", "property": "electronic permittivity and Born charges", "method": {"name": "HSE06 perturbation theory, with the ions held, on the structure from r²SCAN", "program": "dft", "known_error": "In our tests of HSE06 on 19 crystals without moments, the electronic permittivity was typically 2% from the measured one, and at worst 35% too low."}, "notes": ["Those differ slightly, which adds to the error of any difference between the runs, and can by itself fail a check.", "The indices and the reflectance, at normal incidence, hold well below the gap and above the vibrations, and the polarisability is by Clausius and Mossotti's relation. A single permittivity is a mean over directions, and the single index and the reflectance follow from the mean electronic permittivity. The principal indices are listed lowest first, and the birefringence is their spread.", "Tensors have x along a and y in the plane of a and b, and a Born tensor is that of the atom at its site's listed position, with a row for each direction of the field. An element's sites are numbered in the structure's order.", "The structure's stability wasn't tested in HSE06.", "The values leave out spin–orbit coupling.", "The remaining notes are on the crystal's structure and ground state.", "The gap in r²SCAN is typically 20 to 30% too narrow, by our tests."], "caution": "Some of these results are doubtful; see the notes after them.", "structure": {"cell": {"a": 6.348, "b": 5.623, "c": 5.256}, "sites": [["Zn", "4b", 0.2486, 0.1654, 0], ["Sn", "2a", 0, 0.347, 0.5001], ["Si", "2a", 0, 0.6733, 0.0013], ["N", "2a", 0, 0.3771, 0.8934], ["N", "2a", 0, 0.6765, 0.3331], ["N", "4b", 0.2246, 0.8224, 0.8881]], "relaxed_in": "r²SCAN", "starting_structure": "a calculated one from the Alexandria database"}, "values": {"electronic_permittivity": 5.24, "refractive_index": 2.29, "principal_refractive_indices": [2.25, 2.298, 2.317], "birefringence": 0.067, "reflectance_below_the_gap": 0.153, "electronic_polarisability_Å3_per_formula_unit": 13.1, "electronic_permittivity_tensor": [[5.28, 0, 0], [0, 5.06, 0], [0, 0, 5.37]], "born_charges_e": [{"site": "Zn", "mean": 2.01, "tensor": [[1.8, -0.08, -0.12], [0.15, 2.18, 0.02], [0.1, -0.12, 2.06]]}, {"site": "Sn", "mean": 3.46, "tensor": [[3.61, 0, 0], [0, 3.1, -0.06], [0, -0.03, 3.67]]}, {"site": "Si", "mean": 3.05, "tensor": [[3.39, 0, 0], [0, 2.64, -0.19], [0, 0.48, 3.11]]}, {"site": "N1", "mean": -2.62, "tensor": [[-2.36, 0, 0], [0, -2.81, -0.23], [0, -0.42, -2.7]]}, {"site": "N2", "mean": -2.65, "tensor": [[-2.36, 0, 0], [0, -2.28, 0.2], [0, -0.04, -3.31]]}, {"site": "N3", "mean": -2.63, "tensor": [[-2.94, -0.29, 0.25], [-0.2, -2.5, 0.16], [0.15, 0.06, -2.45]]}]}, "ground_state": {"method": "r²SCAN", "program": "dft", "energy_above_hull_meV_per_atom": 21, "magnetic_order": "none"}, "notes_on_the_results": {"notes": ["The field's k-mesh was a little too coarse. So HSE06's response is corrected by two thirds of the change that r²SCAN shows from that mesh to a converged one, since HSE06's electronic permittivity changed by about that share in our tests. Uncorrected, the mean electronic permittivity is 5.18."]}, "run_times": {"this_property": ["HSE06 single point (16 atoms, 36 k-points): 21 s on 16 vCPUs (AMD EPYC).", "HSE06 DFPT permittivity and Born charges with their ground state (16 atoms, 36 k-points): 12 min on 16 vCPUs (AMD EPYC).", "r²SCAN DFPT permittivity and Born charges with their ground state (16 atoms, 36 k-points): 41 s on 16 vCPUs (AMD EPYC).", "r²SCAN DFPT permittivity and Born charges with their ground state (16 atoms, 96 k-points, further k-points of its own for the field's response): 44 s on 16 vCPUs (AMD EPYC).", "Together these used 3.7 vCPU-hours."]}}